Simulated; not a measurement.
{"formula": "K2YbHgF6", "space_group": "C2", "property": "orbital make-up of the electronic states", "method": {"name": "r²SCAN, with Löwdin's projections of the states", "program": "our DFT code", "known_error": "In our tests on 61 crystals, our DFT code and VASP agreed within 0.05 eV on a centre and 1 point on a share nine times in ten, but another choice of orbitals often changes a share by 10 to 60% of itself, and typically moves a centre by 0.1 eV, or by 0.3 for an early metal's d and 0.7 for a metal's p."}, "notes": ["Our DFT code projects the states on free atoms' orbitals, made orthogonal by Löwdin's method, and our own script averages over energy, so counts and shares are approximate.", "A shell's centre is the mean energy of the middle 80% of its filled states, over all its element's atoms, and its marks are the means around their 10% and 90% points. Its count includes its share of the bonds, so a formally empty shell has one too.", "What a shell has below the lowest energy that is counted, as in the 2s bands of N, O and F, is left out, so its count can be short.", "Energies are from the Fermi level, and states are counted down to −12 eV, or −17 for K 3p and Hg 5d. A shell may have gaps between its marks, so its centre is a mean and needn't be a level. Weight in a distant band can pull a mark far out, and the centre too.", "Densities of states are of both spins, and are converged to about 5%, except beside narrow peaks and in dips. Those at the Fermi level are averaged over about 0.1 eV, so beside a steep edge they take in its tail.", "The empty d shell of K isn't projected on, though those of Ca, Sr and Ba are. So the other atoms' figures take in part of that weight, and can read up to about a fifth higher than they would beside one of those three.", "The rest of the states lies in shells that aren't named, such as most elements' outer s, or in no orbital, as between the atoms. Most metals' empty p shells aren't projected on, so their neighbours' counts and shares take in part of that weight.", "The d shell of Yb is wide enough to take in part of the neighbours' states, so its weight in the filled states and at the Fermi level can be too high.", "These states are calculated without spin–orbit coupling, which would split Hg 5d and Yb 4f.", "The remaining notes are on the crystal's structure and ground state.", "r²SCAN binds trivalent Yb too weakly, by about 0.6 eV for each Yb atom beyond its usual error, and divalent YbCl₂ by 0.4, in our tests against measurement. It also puts Yb's filled 4f levels too high, which narrows the gap of a compound of divalent Yb or closes it.", "r²SCAN can give a metal moments that are too large, or that the real one lacks, and can choose the wrong order."], "caution": "The crystal's structure or ground state is in some doubt; see the notes after the results.", "values": {"filled_shells": {"K 3p": {"electrons_per_atom": 6.0, "centre_eV": -13.17, "lower_mark_eV": -13.2, "upper_mark_eV": -13.1}, "Yb 5d": {"electrons_per_atom": 1.0, "centre_eV": -5.06, "lower_mark_eV": -6.0, "upper_mark_eV": -3.9}, "Yb 4f": {"electrons_per_atom": 13.1, "centre_eV": -1.86, "lower_mark_eV": -2.9, "upper_mark_eV": -1.0}, "Hg 5d": {"electrons_per_atom": 10.0, "centre_eV": -5.95, "lower_mark_eV": -6.6, "upper_mark_eV": -4.2}, "F 2p": {"electrons_per_atom": 5.7, "centre_eV": -4.62, "lower_mark_eV": -5.8, "upper_mark_eV": -3.8}}, "states_at_the_fermi_level_per_eV_per_atom": 0.15, "mean_states_per_eV_per_atom_in_ranges_from_the_fermi_level": {"−1.5 to 0 eV": 0.27, "−0.3 to 0 eV": 0.23, "0 to 0.3 eV": 0.36, "0 to 1.5 eV": 0.13}, "shares_at_the_fermi_level_percent": {"Yb 4f": 71, "F 2p": 9, "Yb 5d": 1, "the rest": 19}, "states_at_the_fermi_level_per_eV_per_atom_of_its_element": {"Yb 5d": 0.013, "Yb 4f": 1.08, "Hg 5d": 0.001, "F 2p": 0.023}}, "structure": {"cell": {"a": 10.939, "b": 6.323, "c": 6.439, "beta": 124.96}, "sites": [["K", "4c", 0.2495, 0, 0.2305], ["Yb", "2a", 0, 0.5218, 0], ["Hg", "2b", 0, 0.0158, 0.5], ["F", "4c", 0.0684, 0.2799, 0.8536], ["F", "4c", 0.0703, 0.7468, 0.8361], ["F", "4c", 0.2214, 0.5678, 0.3412]], "relaxed_in": "r²SCAN", "starting_structure": "a calculated one from the Open Quantum Materials Database"}, "ground_state": {"method": "r²SCAN", "program": "our DFT code", "energy_above_hull_meV_per_atom": 181, "magnetic_order": "ferrimagnetic"}, "notes_on_the_results": {"notes": ["Within 1.5 eV of the Fermi level the density of states, per eV and atom and averaged over about 0.1 eV, is highest (1.06) at −1.05 eV. It stays above half of that from −1.23 to −0.93 eV. Within 1.5 eV of the Fermi level it is lowest (0.000) at the upper end of that range.", "The remaining notes are on the crystal's structure and ground state.", "The crystal's relaxation began in space group I4/m with 10 atoms in the primitive cell, and didn't keep that symmetry.", "With an open 4f shell on Yb, the crystal may really have a gap: in our tests r²SCAN left none in NaYbS₂, to which HSE06 gave 2.2 eV.", "Spin–orbit coupling takes the ground state's density of states at the Fermi level from 0.15 to 0.27 per eV per atom."]}, "run_times": {"this_property": ["Our DFT code, r²SCAN single point with density of states (20 atoms, 196 k-points, 1,092-point k-mesh for the density of states, spin-polarised): 21 min on 32 vCPUs (Intel Xeon)."]}}